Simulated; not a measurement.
{"material": "amorphous SiO₂/largely crystalline HfO₂ with an oxide layer of Sr", "family": "dipole layers between amorphous silica and largely crystalline hafnia", "design": {"dopant": "Sr", "codopant": null, "share": 50}, "added_cations_1e14_per_cm2": {"Sr": 7.26}, "method": "Learned potentials made this structure. NEP89 quenched the two films, and PET-MAD relaxed them, and then, with every mass set to 25 u, melted the middle of the stack at 5000 K, held it at 3200 K for 4.5 ps, cooled it to 1400 K in 9 ps and then to 100 K, and relaxed it. r²SCAN at 500 eV (PAW, Γ point, dipole correction) then relaxed it for up to 12 steps, towards 0.12 eV/Å. Atoms tagged 0 stayed where the potentials put them, and those tagged 2 moved as one body. The undoped stacks' and crystalline oxides' values were calculated beforehand in the DFT code, with the same PAW files. A threshold shift is the vacuum step of a blank, which is the same stack with a layer of HfO₂, less this stack's.", "check_against_measurements": "This method missed its check: for six elements, differences between mean shifts were 0.32 V off, where 0.25 was allowed and predicting no change gives 0.44. That supports a large change's direction, and not its size. The other quantities are unchecked. Measured with Sr alone, in other stacks: the most negative of five caps of unknown dose (Kirsch et al., Applied Physics Letters, 2008), whose shifts were 0.25 to 0.6 V in size (Sivasubramani et al., VLSI Symposium 2007).", "limits": "There is no silicon channel, gate metal or fixed charge, and the layer was put at the interface by hand. The potentials have no explicit long-range electrostatics. PET-MAD's energies favour large dipoles more than r²SCAN's do, so it probably exaggerates differences between layers. The slab's free faces can set its gap. The melt's height is fixed by an assumed volume for each oxide, which the added thickness mostly repeats.", "note": "This is one small glass. Its step scatters from glass to glass by 0.6 to 1.2 V, depending on the layer, so only the mean of many is a prediction. A state's shares are as the DFT code divides it among the atoms, and another division would give other shares.", "zero_of_the_shifts": "The blank only adds HfO₂ to HfO₂, which should shift nothing, yet its vacuum step lies 0.26 ± 0.05 V from that of the stack with no layer, for an unknown cause. So the zero of these shifts is unsure by about that much, and those from the blank were mostly more negative than the measured ones.", "threshold_shift_of_all_cells_V": {"mean": -1.185, "standard_error": 0.085, "cells": 127, "mean_from_the_stack_with_no_layer": -0.909}, "r2SCAN": {"vacuum_step_hafnia_less_silica_eV": -0.612, "slab_gap_eV": 4.127, "highest_filled_state_shares": {"O": 0.95, "Si": 0.0, "Hf": 0.04, "Sr": 0.01}, "lowest_empty_state_shares": {"O": 0.54, "Si": 0.05, "Hf": 0.3, "Sr": 0.11}, "threshold_shift_V": -1.387, "largest_force_left_eV_per_angstrom": 0.094, "dopants": {"Sr": {"effective_coordination_number": 5.25, "oxygen_bond_angstrom": 2.569, "share_of_its_oxygens_on_Si": 0.51, "share_of_its_oxygens_on_Hf": 0.6}}, "Si_O_Si_bridges": 41, "oxygens_on_one_Si": 14, "O_O_bonds": 0}, "HSE06_on_that_structure": {"vacuum_step_hafnia_less_silica_eV": -0.723, "slab_gap_eV": 5.167}, "structure_from_the_learned_potentials": {"cell_angstrom": [10.5, 10.5, 29.0], "elements": "O O O O Si O O Si O O O Si O O Si O O Si O O O O O O O O O O Si O Si O Si O O Si O Si O O O O Si O Si O O Si O O Si Si Si O O Si O O O O O Si Si O Si Si O Si Si Si O O O O O O O O O O O Hf Hf O Hf Hf O O O O O O O O O O O O O Hf O Hf O Hf O O O Hf O O O O Hf O O O O O Hf O Hf O Hf Hf Hf Hf Hf Hf Hf Hf O O O Hf Hf O O Hf O O O Hf O Hf O Sr O O Sr O Sr Sr Sr Sr O O O Sr O Sr", "tags": "1011110101001111001100110100100110001000100101010101011100000001010010011121111122212121112221212222221212111222111122121121111121221222222211121111111111111111", "positions_angstrom": [[0.855, 1.87, 9.996], [8.316, 8.392, 5.499], [4.315, 4.818, 9.479], [1.0, 10.288, 12.465], [10.155, 2.554, 10.913], [7.743, 5.816, 17.797], [6.318, 6.711, 5.32], [4.56, 3.458, 10.421], [1.421, 1.264, 5.574], [4.599, 0.648, 14.009], [6.534, 1.057, 5.999], [5.37, 5.598, 6.012], [4.234, 9.768, 10.349], [3.473, 6.104, 13.923], [8.862, 7.578, 10.925], [8.683, 1.805, 11.011], [9.181, 1.003, 5.64], [1.27, 0.757, 8.871], [6.934, 1.551, 12.831], [6.759, 1.603, 15.41], [0.269, 9.429, 5.775], [5.67, 9.144, 5.807], [8.122, 7.278, 12.287], [3.41, 7.403, 9.262], [2.613, 5.385, 7.615], [1.046, 5.931, 14.863], [7.86, 4.992, 8.177], [8.038, 2.604, 7.357], [2.658, 5.741, 15.257], [3.978, 0.631, 5.775], [2.709, 4.539, 6.231], [9.156, 6.288, 9.988], [3.843, 8.211, 10.66], [3.137, 3.019, 6.528], [5.168, 0.045, 8.072], [8.206, 8.943, 8.399], [1.271, 9.875, 9.725], [0.126, 0.5, 6.158], [1.202, 4.577, 5.639], [2.591, 0.856, 7.944], [2.887, 4.24, 15.859], [9.595, 8.329, 7.821], [6.825, 8.054, 6.082], [4.73, 7.264, 11.546], [2.78, 1.459, 6.443], [4.261, 1.979, 9.73], [8.992, 4.563, 5.837], [10.259, 5.696, 15.915], [10.44, 6.802, 5.846], [6.199, 3.279, 10.886], [10.389, 5.257, 6.319], [1.098, 9.283, 11.243], [3.793, 6.082, 8.456], [10.357, 8.198, 11.354], [9.681, 3.834, 10.049], [5.79, 1.741, 14.052], [3.939, 5.173, 5.343], [8.042, 10.459, 7.834], [7.034, 8.044, 7.711], [0.086, 0.824, 7.77], [4.993, 6.322, 7.413], [9.786, 8.22, 6.205], [7.77, 4.099, 6.827], [8.183, 8.758, 9.99], [9.235, 4.966, 9.046], [4.987, 0.506, 9.602], [6.305, 4.276, 6.168], [5.329, 0.082, 6.45], [7.07, 1.874, 11.244], [7.97, 1.132, 6.722], [10.423, 5.112, 7.954], [2.386, 8.268, 11.449], [0.963, 1.546, 18.239], [9.692, 7.075, 19.996], [5.77, 7.186, 23.625], [3.035, 6.847, 16.391], [4.287, 3.538, 20.119], [1.898, 4.244, 18.668], [4.4, 0.249, 20.064], [9.139, 6.755, 15.394], [8.532, 1.934, 21.863], [1.812, 8.931, 23.252], [4.398, 0.182, 22.152], [5.356, 3.285, 14.011], [9.646, 3.684, 22.152], [3.478, 5.323, 19.493], [5.81, 5.429, 21.669], [4.987, 5.192, 18.288], [6.746, 9.012, 15.385], [6.168, 0.098, 18.145], [8.211, 7.18, 23.678], [2.96, 0.182, 23.676], [3.283, 5.433, 21.864], [9.318, 0.222, 20.041], [0.519, 7.184, 23.624], [9.762, 3.796, 19.896], [5.77, 3.682, 23.627], [0.562, 8.93, 21.667], [2.96, 3.682, 23.68], [1.811, 5.432, 23.252], [8.211, 0.181, 23.676], [7.064, 8.931, 23.253], [1.33, 1.662, 15.653], [1.812, 1.93, 23.252], [1.939, 6.709, 19.373], [0.56, 5.433, 21.666], [0.416, 9.264, 18.401], [1.846, 7.973, 17.594], [4.572, 7.093, 20.043], [3.283, 1.933, 21.863], [8.534, 8.931, 21.863], [8.531, 5.433, 21.862], [6.474, 6.253, 19.175], [7.124, 2.596, 19.081], [4.022, 2.245, 17.719], [7.153, 8.09, 19.703], [8.211, 3.684, 23.679], [5.81, 1.924, 21.67], [2.189, 2.81, 17.183], [0.56, 1.923, 21.668], [0.306, 0.211, 16.673], [5.792, 7.662, 17.695], [7.063, 1.93, 23.254], [5.224, 9.008, 19.138], [7.319, 7.217, 16.305], [0.292, 5.501, 19.308], [9.014, 8.831, 19.282], [9.006, 2.046, 19.205], [4.397, 3.683, 22.156], [5.276, 1.907, 19.287], [2.96, 7.182, 23.677], [5.811, 8.93, 21.669], [3.35, 9.042, 18.308], [9.648, 0.183, 22.151], [7.063, 5.432, 23.254], [3.283, 8.932, 21.862], [0.52, 3.684, 23.622], [4.398, 7.184, 22.153], [5.77, 0.183, 23.625], [0.519, 0.182, 23.624], [1.402, 9.158, 15.981], [7.487, 0.02, 16.474], [9.324, 0.05, 15.271], [9.648, 7.183, 22.15], [8.972, 1.231, 17.425], [9.706, 8.606, 13.861], [3.589, 3.663, 11.675], [6.422, 0.712, 10.323], [5.912, 5.609, 12.875], [0.24, 2.904, 12.363], [4.348, 8.642, 14.967], [9.39, 2.411, 14.444], [1.852, 0.06, 19.914], [2.308, 5.689, 11.931], [8.441, 8.879, 17.409], [9.916, 4.149, 16.003], [0.289, 6.284, 17.394], [2.468, 1.719, 13.164], [6.189, 6.14, 15.18], [5.62, 4.018, 16.269]]}, "structure_after_r2SCAN": {"cell_angstrom": [10.5, 10.5, 29.0], "elements": "O O O O Si O O Si O O O Si O O Si O O Si O O O O O O O O O O Si O Si O Si O O Si O Si O O O O Si O Si O O Si O O Si Si Si O O Si O O O O O Si Si O Si Si O Si Si Si O O O O O O O O O O O Hf Hf O Hf Hf O O O O O O O O O O O O O Hf O Hf O Hf O O O Hf O O O O Hf O O O O O Hf O Hf O Hf Hf Hf Hf Hf Hf Hf Hf O O O Hf Hf O O Hf O O O Hf O Hf O Sr O O Sr O Sr Sr Sr Sr O O O Sr O Sr", "tags": "1011110101001111001100110100100110001000100101010101011100000001010010011121111122212121112221212222221212111222111122121121111121221222222211121111111111111111", "positions_angstrom": [[0.86, 1.862, 10.0], [8.316, 8.392, 5.499], [4.335, 4.872, 9.481], [0.986, 10.277, 12.352], [10.117, 2.536, 10.854], [7.612, 6.065, 17.458], [6.318, 6.711, 5.32], [4.474, 3.477, 10.368], [1.421, 1.264, 5.574], [4.607, 0.93, 13.634], [6.534, 1.057, 5.999], [5.37, 5.598, 6.012], [4.001, 9.916, 10.271], [3.327, 6.167, 13.482], [8.829, 7.572, 10.902], [8.636, 1.825, 10.774], [9.181, 1.003, 5.64], [1.27, 0.757, 8.871], [7.039, 1.779, 12.725], [6.629, 1.91, 15.226], [0.269, 9.429, 5.775], [5.67, 9.144, 5.807], [8.049, 7.207, 12.212], [3.514, 7.415, 9.284], [2.613, 5.385, 7.615], [0.933, 6.121, 14.487], [7.86, 4.992, 8.177], [8.038, 2.604, 7.357], [2.569, 6.009, 14.884], [3.978, 0.631, 5.775], [2.709, 4.539, 6.231], [9.156, 6.303, 9.947], [3.818, 8.326, 10.642], [3.137, 3.019, 6.528], [5.168, 0.045, 8.072], [8.206, 8.943, 8.399], [1.209, 9.84, 9.658], [0.126, 0.5, 6.158], [1.202, 4.577, 5.639], [2.591, 0.856, 7.944], [2.794, 4.562, 15.602], [9.595, 8.329, 7.821], [6.825, 8.054, 6.082], [4.911, 7.791, 11.635], [2.78, 1.459, 6.443], [4.217, 2.049, 9.594], [8.992, 4.563, 5.837], [10.22, 5.907, 15.645], [10.44, 6.802, 5.846], [6.127, 3.318, 10.775], [10.389, 5.257, 6.319], [1.075, 9.232, 11.168], [3.793, 6.082, 8.456], [10.331, 8.162, 11.325], [9.762, 3.892, 10.062], [5.77, 2.022, 13.811], [3.939, 5.173, 5.343], [8.042, 10.459, 7.834], [7.034, 8.044, 7.711], [0.086, 0.824, 7.77], [4.993, 6.322, 7.413], [9.786, 8.22, 6.205], [7.77, 4.099, 6.827], [8.18, 8.78, 9.987], [9.235, 4.966, 9.046], [4.9, 0.565, 9.566], [6.305, 4.276, 6.168], [5.329, 0.082, 6.45], [7.039, 1.942, 11.119], [7.97, 1.132, 6.722], [10.423, 5.112, 7.954], [2.344, 8.201, 11.373], [0.726, 1.948, 17.972], [9.631, 7.43, 19.629], [5.713, 7.556, 23.256], [2.934, 7.238, 15.873], [4.272, 3.909, 19.759], [1.817, 4.578, 18.392], [4.335, 0.601, 19.7], [9.007, 6.82, 15.087], [8.475, 2.305, 21.494], [1.755, 9.302, 22.882], [4.342, 0.553, 21.783], [5.406, 3.58, 13.71], [9.589, 4.055, 21.783], [3.393, 5.687, 19.163], [5.754, 5.8, 21.3], [4.866, 5.583, 17.932], [6.755, 9.257, 14.987], [6.119, 0.4, 17.817], [8.155, 7.551, 23.308], [2.903, 0.553, 23.307], [3.226, 5.803, 21.495], [9.229, 0.574, 19.671], [0.462, 7.555, 23.254], [9.681, 4.17, 19.546], [5.713, 4.052, 23.258], [0.505, 9.301, 21.297], [2.903, 4.052, 23.31], [1.755, 5.802, 22.882], [8.154, 0.552, 23.306], [7.007, 9.302, 22.884], [1.297, 1.886, 15.408], [1.755, 2.3, 22.882], [1.878, 7.076, 18.972], [0.503, 5.803, 21.296], [0.367, 9.606, 18.076], [1.785, 8.307, 17.192], [4.499, 7.462, 19.684], [3.226, 2.304, 21.494], [8.477, 9.302, 21.493], [8.475, 5.804, 21.492], [6.39, 6.594, 18.851], [7.084, 2.908, 18.695], [3.87, 2.572, 17.431], [7.09, 8.415, 19.355], [8.154, 4.054, 23.31], [5.753, 2.295, 21.3], [2.037, 3.143, 16.901], [0.503, 2.294, 21.298], [0.158, 0.508, 16.383], [5.75, 7.984, 17.352], [7.006, 2.301, 22.884], [5.128, 9.348, 18.76], [7.22, 7.471, 15.962], [0.223, 5.849, 18.964], [8.936, 9.171, 18.939], [9.007, 2.39, 18.817], [4.34, 4.054, 21.786], [5.23, 2.26, 18.954], [2.903, 7.552, 23.308], [5.754, 9.3, 21.3], [3.261, 9.397, 17.928], [9.592, 0.554, 21.781], [7.006, 5.802, 22.884], [3.226, 9.303, 21.493], [0.463, 4.055, 23.252], [4.341, 7.555, 21.783], [5.713, 0.554, 23.256], [0.462, 0.553, 23.254], [1.064, 9.378, 15.603], [7.378, 0.256, 16.155], [9.217, 0.363, 14.939], [9.592, 7.553, 21.781], [8.848, 1.521, 17.05], [9.777, 8.827, 13.803], [3.4, 3.643, 11.535], [6.31, 0.726, 10.346], [5.895, 5.74, 12.533], [0.14, 2.94, 12.313], [4.554, 8.609, 14.08], [9.151, 2.705, 14.342], [1.801, 0.394, 19.554], [1.759, 5.457, 11.868], [8.41, 9.14, 17.046], [10.048, 4.342, 15.909], [0.25, 6.633, 17.036], [2.355, 1.732, 13.066], [6.01, 6.487, 14.813], [5.461, 4.338, 15.981]]}, "run_times": ["melt and quench of 2 cells with the learned potential PET-MAD, 64 runs (160 atoms): 2,060 to 5,392 s each on 4 vCPUs (AMD EPYC, Intel Xeon).", "r²SCAN relaxation, 127 runs (160 atoms): 83 to 706 s each on 16 vCPUs (AMD EPYC, Intel Xeon).", "HSE06 single point, 4 runs (160 atoms): 406 to 810 s each on 16 vCPUs (AMD EPYC, Intel Xeon)."]}